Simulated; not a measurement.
{"title": "Selective deposition: binding and first reactions of aniline on chlorinated monoclinic HfO₂(-111), with 2.3 terminal Cl and 6.9 bridging Cl per nm²", "notation": "A star marks what is bound to the surface.", "series": [{"series": "Selective deposition: aniline on each surface", "what_changes": "the surface"}, {"series": "Selective deposition: each inhibitor on chlorinated monoclinic HfO₂(-111), with 2.3 terminal Cl and 6.9 bridging Cl per nm²", "what_changes": "the inhibitor"}], "method": {"slab": "The slab was cut from the bulk crystal, with 3 trilayers, of which the lowest is held. Some of the top layer's O were each exchanged for two Cl, at places that were sought with the learned potential PET-MAD and ranked in r²SCAN+rVV10. Its back has the same ending, which is held too. For this record DFT relaxed all but the 42 held atoms of the slab's 120 (Hf₃₆O₆₀Cl₂₄), in a periodic cell of 11.87 by 12.09 Å at 114° (1.31 nm²) that is 32.5 Å high.", "dft": "Plane-wave PAW DFT, with a cutoff of 540 eV (around which the plane waves fade out), the Γ point alone, Gaussian smearing of 0.01 eV and a dipole correction. Each gas is one molecule in a box, at the same cutoff. Structures were converged on r²SCAN+rVV10's own forces, to 0.03 eV/Å unless a doubt says otherwise, by our optimiser, in which a learned potential only chooses the next point. Each energy is then a single point with a search for lower electronic states, magnetic ones included. The values in HSE06-D3(BJ), optB88-vdW, rev-vdW-DF2 and ωB97M-V are such single points on r²SCAN+rVV10's structures, and not those methods' own minima or saddles.", "search_for_poses": "Poses of the whole molecule were proposed by the learned potential PET-MAD-S 1.6.0 and another learned potential, from 240 starts and by brief heating. DFT relaxed 6 of the lowest. The bound state is the lowest that stayed whole, of those and of the reactions' own starts, and a lower one may exist.", "search_for_reactions": "The sorts of reaction were chosen by rule, from the molecule's groups and the face's sites. Each was searched with the potential PET-MAD (PET-MAD-S 1.6, learned from r²SCAN without spin), with D3(BJ) added, from many docked starts at a few sites of each kind and from the lowest poses, by climbing from half-made bonds and by driving them. A second search with a learned potential proposed further paths. DFT followed the likeliest paths of the likeliest sorts, going by their tops and by how firmly their products are held. A product is its own path's, and a lower one may lie at another site. A saddle has a negative curvature in DFT, and was followed down on both sides. No barrier was searched for between the gas, the bound state and a path's own start. A lower path, or another reaction altogether, may exist.", "warnings": "The optimiser's points go through the program's interface for dynamics, which can warn of a trajectory's energy whenever the search jumps to an unrelated structure. A real change of electronic state at a given structure shows against its single point, and is then listed as a doubt.", "states": "All of these are r²SCAN+rVV10's, unless a key names another method. An atom's number is its place in the cell, and a bonded neighbour is any atom within about 1.3 times the sum of the covalent radii, which at a saddle can be a mere contact. Energies count from the surface before the step, with any arriving gas far away. An imaginary wavenumber is from DFT's curvature along a direction that the optimiser's model gave, so its size is a lower limit. A slab's gap and edges are those of the whole thin slab at its k-points, surface states and underside included, so they aren't the material's own. Where a molecule has no bound empty level, its LUMO is a state of its box. The dipole is the whole cell's, and is positive where its positive end is on top. Lists of vibrations hold the other atoms still, and so can give a smaller imaginary one. Positions are those of the molecule and the atoms that hold it, with the vacuum along +z."}, "known_errors": ["This method's transition states missed our check against measurements: r²SCAN+rVV10 put 18 of 19, mostly of small molecules on silicon and metals, lower against the gas than experiments do, and was off by 0.38 eV on average (76% of their mean size, or 3.7 decades in a rate at 250 °C), and rev-vdW-DF2 by 0.30 eV (59%). A second check judged r²SCAN+rVV10's mean errors by pass marks that we fixed beforehand. Its measurements are mostly of small molecules, and its desorptions mostly of weakly bound ones, near 200 K. The 55 free-energy barriers to desorption from metals were 22% off, mostly too high, which passes, but is no better than guessing one value for all (rev-vdW-DF2 was 30% off, mostly too low, and misses). Without Au and Ag r²SCAN+rVV10's error is 32%, which would miss. The 31 on bare oxides and graphite were 18% off, which passes (rev-vdW-DF2 was 29% off, and misses). The 20 prefactors of desorption were 1.5 decades off, mostly too high, which only just passes, but is no better than guessing one value for all. The 16 free-energy barriers to a first reaction on metals were 26% off, mostly too low, which misses (rev-vdW-DF2 was 26% off, mostly too low, and misses). The 14 free-energy barriers to a layer's decomposition on metals were 51% off, mostly too high, which misses, and is no better than guessing one value for all (rev-vdW-DF2 was 50% off, and misses). The worst was four times too high, in a perfect layer that left its fragments no free site, and 3 more layers gave no value. The 10 chances that a precursor reacts at a collision were 4.2 decades off, too high in 8, which misses, and is no better than guessing one value for all (rev-vdW-DF2 was 4.0 decades off, too high in 8, and misses). About half of those references are our estimates from the dose that saturates a face, whereas the calculation is for its best site. The 12 chances that H₂ or CH₄ reacts at a collision with a metal were 1.6 decades off, too high in 12, which passes (rev-vdW-DF2 was 1.0 decades off, too high in 10, and passes). The 43 full layers' densities were 27% off, which misses. On metals the outcome was right for 42 of 43 molecules that react on heating, and 18 of 27 that leave whole, which misses. Another 5 of its slowest cases hadn't ended. No rate was checked for a precursor of Mo, Ru or Hf, on a native oxide, or for any precursor on a layer.", "In r²SCAN+rVV10, 39 bound states moved by 0.02 eV on average (1% of the binding), and by 0.2 eV at most. The tops of 34 fastest reactions moved by 0.11 eV (11% of the barrier): four were lower by 0.1 to 0.5 eV, and three were higher, the worst by 0.8 and 1.2 eV. Once a slower reaction's top fell by 0.5 eV, which made it the fastest. Both searches share their potentials and their rules for sites, so they can miss the same path.", "Outside the rates, energies are electronic ones, extrapolated to no smearing, with no zero-point, thermal or entropy terms and no spin–orbit coupling. They hold for this slab and coverage, and the slab's size wasn't varied for this case.", "The face is one ideal slab, without steps, defects or impurities other than any that its description names, and it carries one such molecule in each cell.", "These are calculated steps on ideal slabs, and no forecast of whether or where a film grows, even where the methods agree. A rule that we built on such steps called 22 of 50 published cases of selective deposition rightly (44%), where always saying “no selectivity” gets 25."], "doubts": ["Its Cl are crowded, as close as about 3 Å, so taking one off also releases strain."], "binding": {"value": {"quantity": "adsorption energy, which is negative where it binds. With its sign turned it's the barrier to desorption, if none lies in the way of adsorption", "eV": {"r²SCAN+rVV10": -0.66, "HSE06-D3(BJ)": -0.76, "optB88-vdW": -0.76, "rev-vdW-DF2": -0.6, "ωB97M-V": -0.73}, "agreement": "The slab's 5 methods with dispersion agree on the sign, and span 0.16 eV, or 24% of r²SCAN+rVV10's value."}, "relaxed_poses_above_the_lowest_in_r²SCAN+rVV10_eV": "0.00, 0.00, 0.04, 0.04, 0.04, 0.11. These are the relaxations' own energies, before any search for a lower magnetic state.", "held_by": "no bond or hydrogen bond, going by distances", "shortest_distances_Å": {"its N to the face's Hf": 3.46}, "states": {"the surface alone": {"bonded_neighbours_Å": {"Hf106": "O79 2.01, O99 2.02, O103 2.02, O82 2.18, Cl115 2.56, Cl113 2.56, Cl111 2.68", "Cl118": "Hf100 2.42"}, "bader_charges_e": {"Hf106": 2.63, "Cl118": -0.67}, "gap_eV": {"r²SCAN+rVV10": 3.65, "HSE06-D3(BJ)": 4.64}, "band_edges_from_the_vacuum_eV": {"r²SCAN+rVV10": {"highest_filled": -7.85, "lowest_empty": -4.2}, "HSE06-D3(BJ)": {"highest_filled": -8.45, "lowest_empty": -3.81}}, "dipole_e_Å": -0.02}, "the free molecule": {"bonded_neighbours_Å": {"N121": "H128 1.01, H129 1.01, C122 1.39", "H128": "N121 1.01"}, "bader_charges_e": {"N121": -1.15, "H128": 0.39}, "homo_lumo_gap_eV": {"r²SCAN+rVV10": 4.29, "HSE06-D3(BJ)": 5.05}}, "the bound molecule": {"bonded_neighbours_Å": {"Hf106": "O99 2.02, O103 2.03, O79 2.03, O82 2.22, Cl113 2.55, Cl115 2.59, Cl111 2.66", "Cl118": "Hf100 2.46", "N121": "H129 1.01, H128 1.01, C122 1.40", "H128": "N121 1.01"}, "bader_charges_e": {"Hf106": 2.63, "Cl118": -0.69, "N121": -1.17, "H128": 0.41, "sum over the atoms from the gas": 0.07}, "gap_eV": {"r²SCAN+rVV10": 1.72, "HSE06-D3(BJ)": 2.48}, "dipole_e_Å": 0.18}}, "vibrations": {"method": "r²SCAN+rVV10, harmonic, with imaginary wavenumbers written as negative", "moving_atoms": "C6H7N", "zero_point_energy_less_the_reactants_eV": 0.05, "wavenumbers_per_cm": [3606, 3490, 3188, 3170, 3164, 3149, 3144, 1644, 1635, 1624, 1526, 1501, 1380, 1367, 1289, 1199, 1180, 1148, 1081, 1050, 1016, 996, 978, 906, 843, 838, 776, 720, 715, 633, 542, 521, 477, 420, 374, 264, 113, 98, 68, 67, 48, 25]}, "positions_Å": "O79 0.51 10.26 13.67; O82 -2.35 10.94 13.76; O99 -1.50 8.98 14.86; Hf100 -0.44 14.39 14.97; O103 -1.49 12.66 15.17; Hf106 -0.69 10.79 15.21; Cl111 1.08 12.51 16.21; Cl113 1.04 9.53 16.60; Cl115 -2.75 10.60 16.77; Cl118 -1.13 14.70 17.31; N121 -0.50 11.51 18.60; C122 0.70 11.55 19.31; C123 1.41 12.75 19.46; C124 2.64 12.76 20.10; C125 3.18 11.59 20.62; C126 2.47 10.40 20.48; C127 1.24 10.37 19.84; H128 -0.99 12.40 18.55; H129 -1.12 10.76 18.87; H130 0.99 13.67 19.07; H131 3.17 13.69 20.20; H132 4.14 11.60 21.11; H133 2.88 9.47 20.88; H134 0.70 9.44 19.73"}, "reactions": [{"sort": "condensation of its N–H with the face's Cl", "equation": "Cl* + aniline → NHPh* + HCl", "reacting_bonds": {"where_the_path's_search_began": "in place of a Cl atom bonded to one Hf", "bonds_to_form": ["H129–Cl119", "N121–Hf102"], "bonds_to_break": ["H129–N121"], "bonds_free_to_break_or_stay": ["Cl119–Hf102"]}, "outcome": "Two saddles were found on the path. Another proposed path has a saddle 0.12 eV lower in r²SCAN+rVV10, but was passed over, as its product was poorer or its other stages higher or not found.", "doubts": ["Some of these results are doubtful; see the notes after them."], "values": [{"quantity": "barrier, from the bound molecule to the highest saddle", "eV": {"r²SCAN+rVV10": 1.52, "HSE06-D3(BJ)": 1.44, "optB88-vdW": 1.54, "rev-vdW-DF2": 1.5, "ωB97M-V": 1.54}, "agreement": "The slab's 5 methods with dispersion span 0.10 eV, or 7% of r²SCAN+rVV10's value."}, {"quantity": "energy of the highest saddle, from the reactants apart", "eV": {"r²SCAN+rVV10": 0.86, "HSE06-D3(BJ)": 0.69, "optB88-vdW": 0.79, "rev-vdW-DF2": 0.91, "ωB97M-V": 0.81}, "agreement": "The slab's 5 methods with dispersion agree on the sign, and span 0.22 eV, or 26% of r²SCAN+rVV10's value."}, {"quantity": "reaction energy with all the products on the surface, from the reactants apart", "eV": {"r²SCAN+rVV10": 0.62, "HSE06-D3(BJ)": 0.52, "optB88-vdW": 0.44, "rev-vdW-DF2": 0.61, "ωB97M-V": 0.55}, "agreement": "The slab's 5 methods with dispersion agree on the sign, and span 0.18 eV, or 29% of r²SCAN+rVV10's value."}, {"quantity": "reaction energy with the by-product in the gas, from the reactants apart", "eV": {"r²SCAN+rVV10": 0.86, "HSE06-D3(BJ)": 0.78, "optB88-vdW": 0.7, "rev-vdW-DF2": 0.81, "ωB97M-V": 0.79}, "agreement": "The slab's 5 methods with dispersion agree on the sign, and span 0.16 eV, or 19% of r²SCAN+rVV10's value."}, {"quantity": "desorption energy of the by-product, which includes the surface's relaxation afterwards, with no barrier searched for", "eV": {"r²SCAN+rVV10": 0.24, "HSE06-D3(BJ)": 0.27, "optB88-vdW": 0.26, "rev-vdW-DF2": 0.2, "ωB97M-V": 0.24}, "agreement": "The slab's 5 methods with dispersion agree on the sign, and span 0.07 eV, or 29% of r²SCAN+rVV10's value."}], "states": [{"state": "the path's start", "is": "a minimum", "energy_eV": -0.62, "lengths_Å": {"H129–Cl119": 2.86, "N121–Hf102": 4.85, "H129–N121": 1.01, "Cl119–Hf102": 2.45}, "bonded_neighbours_Å": {"Hf102": "O99 1.98, O105 2.03, O92 2.06, O78 2.16, O85 2.31, Cl119 2.45, Cl110 2.71", "Cl119": "Hf102 2.45", "N121": "H128 1.01, H129 1.01, C122 1.39", "H129": "N121 1.01"}, "bader_charges_e": {"Hf102": 2.66, "Cl119": -0.69, "N121": -1.17, "H129": 0.41, "sum over the atoms from the gas": 0.04}, "gap_eV": {"r²SCAN+rVV10": 1.33, "HSE06-D3(BJ)": 2.12}, "dipole_e_Å": 0.15}, {"state": "saddle 1", "is": "a saddle", "energy_eV": 0.86, "lengths_Å": {"H129–Cl119": 1.83, "N121–Hf102": 2.38, "H129–N121": 1.07, "Cl119–Hf102": 3.8}, "angles_deg": {"N121–H129–Cl119": 158, "Hf102–Cl119–H129": 42, "H129–N121–Hf102": 97, "Cl119–Hf102–N121": 48}, "imaginary_wavenumber_per_cm": 60, "bonded_neighbours_Å": {"Hf102": "O99 1.98, O105 2.02, O92 2.05, O78 2.15, O85 2.30, N121 2.38, Cl110 2.77", "Cl119": "none", "N121": "H128 1.02, H129 1.07, C122 1.44, Hf102 2.38", "H129": "N121 1.07"}, "bader_charges_e": {"Hf102": 2.69, "Cl119": -0.72, "N121": -1.26, "H129": 0.47}, "gap_eV": {"r²SCAN+rVV10": 2.23, "HSE06-D3(BJ)": 3.08}, "dipole_e_Å": 0.05}, {"state": "intermediate 1", "is": "a minimum", "energy_eV": 0.67, "lengths_Å": {"H129–Cl119": 1.88, "N121–Hf102": 2.35, "H129–N121": 1.1, "Cl119–Hf102": 4.77}}, {"state": "saddle 2", "is": "a saddle", "energy_eV": 0.74, "lengths_Å": {"H129–Cl119": 1.52, "N121–Hf102": 2.24, "H129–N121": 1.37, "Cl119–Hf102": 4.67}, "angles_deg": {"N121–H129–Cl119": 164, "Hf102–Cl119–H129": 13, "H129–N121–Hf102": 124, "Cl119–Hf102–N121": 27}, "imaginary_wavenumber_per_cm": 577, "bonded_neighbours_Å": {"Hf102": "O99 1.97, O105 2.04, O92 2.07, O78 2.21, O85 2.30, N121 2.24, Cl110 2.72", "Cl119": "H129 1.52", "N121": "H128 1.02, C122 1.43, Hf102 2.24", "H129": "Cl119 1.52"}, "bader_charges_e": {"Hf102": 2.67, "Cl119": -0.6, "N121": -1.27, "H129": 0.43}, "gap_eV": {"r²SCAN+rVV10": 1.9, "HSE06-D3(BJ)": 2.68}, "dipole_e_Å": -0.21}, {"state": "the path's end", "is": "a minimum", "energy_eV": 0.62, "lengths_Å": {"H129–Cl119": 1.3, "N121–Hf102": 2.11, "H129–N121": 2.19, "Cl119–Hf102": 5.24}, "bonded_neighbours_Å": {"Hf102": "O99 1.98, O105 2.04, O92 2.10, O78 2.25, O85 2.31, N121 2.11, Cl110 2.73", "Cl119": "H129 1.30", "N121": "H128 1.02, C122 1.41, Hf102 2.11", "H129": "Cl119 1.30"}, "bader_charges_e": {"Hf102": 2.65, "Cl119": -0.34, "N121": -1.32, "H129": 0.32}, "gap_eV": {"r²SCAN+rVV10": 1.87, "HSE06-D3(BJ)": 2.62}, "dipole_e_Å": 0.04}, {"state": "the surface after the step", "is": "a minimum", "lengths_Å": {"N121–Hf102": 2.07}, "bonded_neighbours_Å": {"Hf102": "O99 1.99, O105 2.04, O92 2.10, O78 2.26, O85 2.31, N121 2.07, Cl110 2.73", "N121": "H128 1.01, C122 1.41, Hf102 2.07"}, "bader_charges_e": {"Hf102": 2.64, "N121": -1.32}, "gap_eV": {"r²SCAN+rVV10": 1.86, "HSE06-D3(BJ)": 2.62}, "band_edges_from_the_vacuum_eV": {"r²SCAN+rVV10": {"highest_filled": -5.77, "lowest_empty": -3.91}, "HSE06-D3(BJ)": {"highest_filled": -6.17, "lowest_empty": -3.55}}, "dipole_e_Å": 0.19}, {"state": "the leaving gas", "is": "a molecule of HCl", "lengths_Å": {"H129–Cl119": 1.28}, "bonded_neighbours_Å": {"Cl119": "H129 1.28", "H129": "Cl119 1.28"}, "bader_charges_e": {"Cl119": -0.29, "H129": 0.29}, "homo_lumo_gap_eV": {"r²SCAN+rVV10": 7.77, "HSE06-D3(BJ)": 8.29}}], "vibrations_at_its_top": {"method": "r²SCAN+rVV10, harmonic, with imaginary wavenumbers written as negative", "moving_atoms": "C6H7ClN", "zero_point_energy_less_the_reactants_eV": 0.04, "wavenumbers_per_cm": [3467, 3209, 3190, 3179, 3170, 3163, 2585, 1635, 1634, 1529, 1524, 1501, 1387, 1368, 1278, 1227, 1201, 1183, 1171, 1101, 1053, 1024, 1006, 983, 920, 848, 822, 772, 720, 653, 629, 558, 534, 427, 411, 396, 244, 198, 157, 121, 110, 100, 47, 39, -46]}, "positions_Å": {"saddle 1": "O78 -1.10 6.49 12.94; O85 -3.18 7.37 14.18; O92 0.87 7.42 14.54; O99 -1.52 8.94 15.19; Hf102 -1.07 7.01 15.03; O105 -2.19 5.35 15.34; Cl110 0.47 4.96 16.06; Cl119 -3.29 8.02 17.95; N121 -0.62 7.22 17.35; C122 -0.48 6.23 18.39; C123 -1.49 5.30 18.60; C124 -1.33 4.30 19.54; C125 -0.16 4.22 20.29; C126 0.84 5.17 20.10; C127 0.68 6.18 19.16; H128 0.16 7.87 17.42; H129 -1.51 7.75 17.61; H130 -2.41 5.40 18.04; H131 -2.12 3.58 19.69; H132 -0.03 3.43 21.02; H133 1.75 5.13 20.69; H134 1.46 6.92 19.02", "the surface after the step": "O78 -1.13 6.47 12.88; O85 -3.23 7.35 14.16; O92 0.86 7.43 14.52; O99 -1.50 8.98 14.86; Hf102 -1.13 7.04 15.07; O105 -2.20 5.31 15.27; Cl110 0.40 5.10 16.23; N121 -1.38 7.45 17.08; C122 -1.21 6.71 18.27; C123 -2.04 5.63 18.56; C124 -1.79 4.83 19.67; C125 -0.73 5.11 20.52; C126 0.08 6.22 20.26; C127 -0.16 7.01 19.14; H128 -1.25 8.43 17.28; H130 -2.88 5.44 17.92; H131 -2.44 3.99 19.88; H132 -0.53 4.49 21.38; H133 0.91 6.45 20.91; H134 0.49 7.85 18.93"}, "notes_on_the_results": {"doubts": ["At saddle 1 none of the step's own bonds is clearly forming or breaking: each is either well beyond a bond's length or little changed by the unstable mode, in which Cl119 moves most. So it's either a very loose saddle or that of another motion on the way, such as a group's turning. Values that rest on it are this path's, and a better path may lie lower."]}}], "rates": {"about": "Rates are by transition-state theory, from each named method's energies on r²SCAN+rVV10's structures, with a value for each temperature. The spread is the range of the methods' logarithms. rev-vdW-DF2 and optB88-vdW are close kin, so their agreement shows little. Gases are ideal, with their translation, rigid rotation, symmetry number and spin. Calculated vibrations are r²SCAN+rVV10's harmonic ones, of the whole molecule and of the surface's light atoms that it engages. A small imaginary one counts as real, and any under 50 cm⁻¹ is raised to that. Every site is taken to cover 0.2 nm², to match the calculated one, to ignore its neighbours and to trap each molecule that strikes it while it's empty. Desorption follows from that by detailed balance. “At once” marks a constant over kT/h, about 10¹³ s⁻¹, where this theory fails and no spread is given. A reaction's rate is how fast an unreacted site is converted for good, if that were its only reaction. A product can fall back until its by-product leaves, or until a further step uses it up, which is assumed to take a second. Only the time that a site spends unreacted is counted, so a rate can exceed that step's. The rate includes the wait for a molecule, so it can't exceed the collisions, and methods that all reach that limit may still differ on the barrier. Tunnelling, other conformers and a weakly bound molecule's free gliding are left out, so the spread isn't the whole error. These are single steps on an ideal face, and not rates of growth.", "celsius": [150, 250, 350, 450], "gas_pressure_Pa": 10, "log10_collisions_with_a_site_per_second": [4.4, 4.4, 4.3, 4.3], "the_whole_molecule": {"vibrations": "calculated", "entropy_of_adsorption_J_per_mol_K_at_250_C_and_1_bar": -172, "desorption": {"log10_prefactor_per_second_at_250_C": 17.1, "arrhenius_activation_energy_eV_at_250_C": {"r²SCAN+rVV10": 0.55, "rev-vdW-DF2": 0.48, "optB88-vdW": 0.64, "HSE06-D3(BJ)": 0.64, "ωB97M-V": 0.61}, "log10_rate_constant_per_second": {"r²SCAN+rVV10": [10.6, 11.9, 12.7, "at once"], "rev-vdW-DF2": [11.4, 12.5, "at once", "at once"], "optB88-vdW": [9.5, 11.0, 11.9, 12.6], "HSE06-D3(BJ)": [9.5, 11.0, 12.0, 12.6], "ωB97M-V": [9.8, 11.2, 12.1, 12.8], "spread": [1.9, 1.5, null, null]}}, "log10_share_of_sites_taken_if_it_did_not_react": {"r²SCAN+rVV10": [-6.2, -7.5, -8.4, -9.0], "rev-vdW-DF2": [-7.0, -8.1, -8.9, -9.4], "optB88-vdW": [-5.1, -6.6, -7.6, -8.3], "HSE06-D3(BJ)": [-5.1, -6.6, -7.6, -8.3], "ωB97M-V": [-5.4, -6.8, -7.8, -8.5], "spread": [1.9, 1.5, 1.3, 1.1]}}, "reactions": [{"equation": "Cl* + aniline → NHPh* + HCl", "vibrations": "calculated", "over_its_transition_state_from_the_bound_molecule": {"log10_prefactor_per_second_at_250_C": 11.3, "arrhenius_activation_energy_eV_at_250_C": {"r²SCAN+rVV10": 1.5, "rev-vdW-DF2": 1.47, "optB88-vdW": 1.51, "HSE06-D3(BJ)": 1.41, "ωB97M-V": 1.51}, "log10_rate_constant_per_second": {"r²SCAN+rVV10": [-6.5, -3.1, -0.8, 0.9], "rev-vdW-DF2": [-6.2, -2.9, -0.6, 1.0], "optB88-vdW": [-6.7, -3.3, -0.9, 0.8], "HSE06-D3(BJ)": [-5.5, -2.3, -0.1, 1.5], "ωB97M-V": [-6.7, -3.2, -0.9, 0.8], "spread": [1.2, 1.0, 0.8, 0.7]}}, "log10_reverse_rate_constant_per_second": {"r²SCAN+rVV10": [6.9, 7.6, 8.1, 8.4], "rev-vdW-DF2": [6.2, 7.0, 7.6, 8.0], "optB88-vdW": [5.6, 6.6, 7.2, 7.7], "HSE06-D3(BJ)": [7.7, 8.3, 8.7, 8.9], "ωB97M-V": [6.6, 7.4, 7.9, 8.3], "spread": [2.1, 1.7, 1.5, 1.2]}, "desorption_of_its_by_product": {"log10_rate_constant_per_second": {"r²SCAN+rVV10": [12.8, "at once", "at once", "at once"], "rev-vdW-DF2": ["at once", "at once", "at once", "at once"], "optB88-vdW": [12.5, 12.9, "at once", "at once"], "HSE06-D3(BJ)": [12.5, 12.9, "at once", "at once"], "ωB97M-V": [12.7, "at once", "at once", "at once"]}}, "log10_chance_that_a_colliding_molecule_reacts_before_it_leaves": {"r²SCAN+rVV10": [-17.1, -15.0, -13.5, -12.4], "rev-vdW-DF2": [-17.6, -15.4, -13.8, -12.7], "optB88-vdW": [-16.2, -14.2, -12.9, -11.9], "HSE06-D3(BJ)": [-15.0, -13.3, -12.1, -11.2], "ωB97M-V": [-16.5, -14.4, -13.1, -12.0], "spread": [2.6, 2.1, 1.7, 1.5]}, "log10_rate_per_site_per_second": {"r²SCAN+rVV10": [-12.7, -10.6, -9.1, -8.1], "rev-vdW-DF2": [-13.2, -11.0, -9.5, -8.4], "optB88-vdW": [-11.8, -9.9, -8.5, -7.6], "HSE06-D3(BJ)": [-10.6, -8.9, -7.7, -6.9], "ωB97M-V": [-12.1, -10.1, -8.7, -7.7], "spread": [2.6, 2.1, 1.8, 1.5]}}]}, "run_times": ["placing of the adsorbate's starts, by geometry alone: 4 s on 4 vCPUs (AMD EPYC).", "relaxations with a learned potential, and not DFT, 2 runs (134 atoms): 2 to 69 s each on one shared H100.", "anneals by molecular dynamics, and relaxations with a learned potential, and not DFT, 2 runs (132 to 134 atoms): 22 to 44 s each on one shared H100.", "search for poses with the learned potential PET-MAD-S 1.6.0 and D3 (134 atoms): 1,082 s on 16 vCPUs (Intel Xeon).", "r²SCAN+rVV10 relaxation, with the learned potential PET-MAD choosing the steps, 10 runs (120 to 134 atoms): 54 to 469 s each on 16 vCPUs (AMD EPYC, Intel Xeon).", "r²SCAN+rVV10 single point, with a search for lower electronic states, 10 runs (120 to 134 atoms): 175 to 955 s each on 16 vCPUs (AMD EPYC, Intel Xeon).", "r²SCAN+rVV10 relaxation of a molecule in the DFT code, with the learned potential PET-MAD choosing the steps, 2 runs (2 to 14 atoms): 25 to 30 s each on 8 vCPUs (AMD EPYC, Intel Xeon).", "r²SCAN+rVV10 single point of a molecule in the DFT code, with a search for lower electronic states, 2 runs (2 to 14 atoms): 37 to 39 s each on 8 vCPUs (AMD EPYC, Intel Xeon).", "search for the step's paths with the learned potential PET-MAD and D3(BJ) (134 atoms): 5,860 s on 16 vCPUs (AMD EPYC).", "first guesses at the step's saddles with the learned potential PET-MAD and D3(BJ) (134 atoms): 545 s on 16 vCPUs (AMD EPYC).", "searches for saddles and their ends with a learned potential, and not DFT, 3 runs (134 atoms): 18 to 227 s each on one shared H100.", "turning groups about their bonds, with no energies: 4 s on 4 vCPUs (Intel Xeon).", "checks of the proposed structures with the learned potential PET-MAD and D3(BJ) (134 atoms): 384 s on 8 vCPUs (AMD EPYC).", "r²SCAN+rVV10 search for saddles and their ends in the DFT code, with the learned potential PET-MAD choosing the steps (134 atoms): 3,615 s on 32 vCPUs (Intel Xeon).", "rev-vdW-DF2 single point of a molecule in the DFT code, with a search for lower electronic states, 2 runs (2 to 14 atoms): 13 to 20 s each on 8 vCPUs (AMD EPYC).", "optB88-vdW single point of a molecule in the DFT code, with a search for lower electronic states, 2 runs (2 to 14 atoms): 14 to 19 s each on 8 vCPUs (AMD EPYC).", "HSE06-D3(BJ) single point of a molecule in the DFT code, with a search for lower electronic states, 2 runs (2 to 14 atoms): 25 to 33 s each on 8 vCPUs (AMD EPYC, Intel Xeon).", "ωB97M-V single point of a molecule in the DFT code, with a search for lower electronic states, 2 runs (2 to 14 atoms): 31 to 59 s each on 8 vCPUs (AMD EPYC).", "rev-vdW-DF2 single point, with a search for lower electronic states, 2 runs (120 to 134 atoms): 136 to 370 s each on 16 vCPUs (AMD EPYC, Intel Xeon).", "optB88-vdW single point, with a search for lower electronic states, 2 runs (120 to 134 atoms): 162 to 263 s each on 16 vCPUs (Intel Xeon).", "HSE06-D3(BJ) single point, with a search for lower electronic states, 2 runs (120 to 134 atoms): 609 to 2,159 s each on 16 vCPUs (AMD EPYC, Intel Xeon).", "ωB97M-V single point, with a search for lower electronic states, 2 runs (120 to 134 atoms): 4,047 to 6,005 s each on 16 vCPUs (AMD EPYC, Intel Xeon).", "rev-vdW-DF2 single points on 5 structures in the DFT code, with a search for lower electronic states (134 atoms): 601 s on 16 vCPUs (AMD EPYC).", "optB88-vdW single points on 5 structures in the DFT code, with a search for lower electronic states (134 atoms): 1,393 s on 16 vCPUs (Intel Xeon).", "HSE06-D3(BJ) single points on 5 structures in the DFT code, with a search for lower electronic states (134 atoms): 3,093 s on 16 vCPUs (AMD EPYC).", "ωB97M-V single points on 5 structures in the DFT code, with a search for lower electronic states (134 atoms): 42,069 s on 16 vCPUs (Intel Xeon).", "r²SCAN+rVV10 force constants by finite differences in the DFT code, 7 runs (120 to 134 atoms): 292 to 4,948 s each on 16 vCPUs (Intel Xeon).", "r²SCAN+rVV10 force constants by finite differences in the DFT code, 2 runs (2 to 14 atoms): 109 to 373 s each on 8 vCPUs (AMD EPYC, Intel Xeon)."]}